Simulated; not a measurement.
{"formula": "Cs3NaMo2O8", "space_group": "P-3m1", "property": "surface energy and band edges", "of": {"face": "(0 0 0 1)", "termination": "half a plane of Na, with Cs at 1.40 Å beneath it as cut"}, "method": {"name": "r²SCAN on a slab, with HSE06 for the band edges that are marked so", "program": "dft", "known_error": "In our tests on ten faces, ionisation energies were on average 0.4 eV off in HSE06 and 0.8 in r²SCAN, and up to 1.1 and 1.7 too low (MgO), and seven faces' affinities 0.3 and 0.4 eV off on average, and up to 0.9 and 1.2; the surface energy is untested."}, "notes": ["The band edges are the crystal's own, and leave out the face's states in the gap.", "The cut leaves half of one plane on each side, and a face that ends in a whole plane can have very different values.", "The cut breaks 17.3 Cs–O (3.39 Å) and 8.6 Na–O (2.53 Å) bonds per nm², for the two new faces together.", "The slab is bare and stoichiometric. A learned potential (PET-OMat) chose its cut and starting positions, from which r²SCAN relaxed it, with its middle held. A reconstruction may have been missed.", "The remaining notes are on the crystal's structure and ground state.", "In a wide-gap oxide of Ti, V, Nb, Ta, Mo or W, the gap in r²SCAN is typically 0 to 15% below the measured edge of absorption, by our tests."], "values": {"surface_energy_J_per_m2": 0.27, "ionisation_energy_eV": 5.29, "electron_affinity_eV": 0.3, "ionisation_energy_hse06_eV": 6.03, "electron_affinity_hse06_eV": -0.06, "filled_surface_states_above_valence_top_eV": 0.14, "tensile_surface_stress_averaged_over_directions_N_per_m": -0.6, "outer_atoms_move_out_from_slab_middle_A": {"Na": -0.67}}, "structure": {"cell": {"a": 6.336, "c": 8.24}, "sites": [["Cs", "1a", 0, 0, 0], ["Cs", "2d", "1/3", "2/3", 0.3304], ["Na", "1b", 0, 0, 0.5], ["Mo", "2d", "1/3", "2/3", 0.7642], ["O", "2d", "1/3", "2/3", 0.977], ["O", "6i", 0.1815, 0.8185, 0.6889]], "relaxed_in": "r²SCAN", "starting_structure": "a calculated one from the Open Quantum Materials Database", "slab": {"atoms": 84, "thickness_A": 24.7, "surface_cell": {"a": 6.34, "b": 10.97, "gamma": 90.0}}}, "ground_state": {"method": "r²SCAN", "program": "dft", "energy_above_hull_meV_per_atom": 4, "magnetic_order": "none"}, "notes_on_the_results": {"notes": ["Another cut of this face gives 0.3 J/m²."]}, "run_times": {"this_property": ["The learned potential PET-OMat, first guess at the structure, which DFT may not use (14 atoms): 7 s on 4 vCPUs (AMD EPYC).", "The learned potential PET-OMat, screening and relaxations of candidate slabs, 3 runs (at most 128 atoms): from 1.7 min (1 face) to 10 min (12 faces) on 16 vCPUs (AMD EPYC), summing to 17 min.", "r²SCAN relaxation in a fixed cell, 10 runs (cell with vacuum): from 28 s (56 atoms, 6 k-points, 5 steps) to 2.4 min (140 atoms, 4 k-points, 7 steps) on 16 vCPUs (AMD EPYC), summing to 9.4 min.", "r²SCAN single point, 15 runs (cell with vacuum): from 17 s (56 atoms, 4 k-points) to 2.9 min (140 atoms, 8 k-points) on 16 vCPUs (AMD EPYC), summing to 11 min.", "r²SCAN single point, 4 runs: from 13 s (14 atoms, 48 k-points) to 48 s (28 atoms, 48 k-points) on 4 vCPUs (AMD EPYC), summing to 1.8 min.", "r²SCAN single point with band energies, 5 runs (cell with vacuum): from 91 s (84 atoms, 8 k-points, bands at 14 k-points) to 4.2 min (140 atoms, 8 k-points, bands at 10 k-points) on 16 vCPUs (AMD EPYC), summing to 12 min.", "r²SCAN single point with band energies, 2 runs (14 atoms, bands at 1 k-point): 7 s (18 k-points) and 7 s (36 k-points) on 4 vCPUs (AMD EPYC).", "HSE06 single point with band energies (14 atoms, 18 k-points, bands at 1 k-point): 9 s on 16 vCPUs (AMD EPYC).", "HSE06 single point, 5 runs (cell with vacuum): from 78 s (56 atoms, 4 k-points) to 1.9 min (84 atoms, 2 k-points) on 16 vCPUs (AMD EPYC), summing to 8.1 min.", "Together these used 16 vCPU-hours.", "These runs were for 5 cuts of its faces together."]}}